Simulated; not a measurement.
{"formula": "Pt8Zn2Si", "space_group": "C2/m", "property": "Bader charges", "method": {"name": "r²SCAN, with Bader's analysis of the density", "program": "our DFT code", "known_error": "In our tests on over 100 crystals, our DFT code's and VASP's mean charges of an element differed by 0.01 e in the median, and by about 0.3 e at most, in perchlorates, where our DFT code's match a calculation with all the electrons."}, "notes": ["Sites are numbered by element in the order of the structure's list, and are given only where an element's atoms differ by 0.05 e or more.", "A Bader charge is not an oxidation state: in a salt it's usually smaller, and in an alloy it also counts how the atoms share the space.", "Our own script averages the atoms' charges, and gives any maximum of the density on a bond between two like atoms of a non-metal or metalloid to those atoms.", "Electrons between the atoms, as in an electride, count as an atom's unless the density has a maximum there.", "The values leave out spin–orbit coupling."], "values": {"mean_charges_e": {"Pt": -0.41, "Zn": 0.71, "Si": 1.9}, "charges_of_unlike_sites_e": {"Pt1": -0.37, "Pt2": -0.57, "Pt3": -0.3, "Pt4": -0.43}, "mean_basin_volumes_Å3": {"Pt": 17.7, "Zn": 9.7, "Si": 6.5}}, "structure": {"cell": {"a": 16.253, "b": 3.995, "c": 5.425, "beta": 108.18}, "sites": [["Pt", "4i", 0.109, 0, 0.4219], ["Pt", "4i", 0.1404, 0, 0.9588], ["Pt", "4i", 0.2844, 0, 0.6988], ["Pt", "4i", 0.4832, 0, 0.2463], ["Zn", "4i", 0.3143, 0, 0.2543], ["Si", "2a", 0, 0, 0]], "relaxed_in": "r²SCAN", "starting_structure": "a calculated one from the Alexandria database"}, "ground_state": {"method": "r²SCAN", "program": "our DFT code", "energy_above_hull_meV_per_atom": 83, "magnetic_order": "none"}, "run_times": {"this_property": ["Our DFT code, r²SCAN single point with Bader charges (11 atoms, 560 k-points): 21 s on 16 vCPUs (AMD EPYC)."]}}